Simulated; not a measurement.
{"formula": "La2Pt3AlGe4", "space_group": "P-4m2", "property": "electric field gradients and quadrupole couplings", "method": {"name": "r²SCAN", "program": "dft", "known_error": "These runs use's own PAW data, which differ from the ground state's."}, "notes": ["The gradients are for atoms at rest. Vzz is the tensor's principal value of largest size. A coupling is the size of eQVzz/h, for the isotope's tabulated quadrupole moment Q (Stone, IAEA, INDC(NDS)-0833, 2021). A site's number counts its element's sites in the structure's order.", "Spin–orbit coupling is left out, which can move the gradients at and beside Pt. In our tests it moved some heavy elements' by next to nothing, and Bi's in Bi₂Se₃ by over half."], "caution": "Some of these results are doubtful; see the notes after them.", "structure": {"cell": {"a": 4.312, "c": 10.526}, "sites": [["La", "2g", 0, 0.5, 0.2564], ["Pt", "1a", 0, 0, 0], ["Pt", "2g", 0, 0.5, 0.6227], ["Al", "1b", 0.5, 0.5, 0], ["Ge", "1c", 0.5, 0.5, 0.5], ["Ge", "1d", 0, 0, 0.5], ["Ge", "2g", 0, 0.5, 0.8595]], "relaxed_in": "r²SCAN", "starting_structure": "a calculated one from the Alexandria database"}, "values": {"sites": {"La": {"Vzz_1e21_V_per_m2": 5.7, "asymmetry": 0.33, "isotope": "139La", "quadrupole_coupling_size_MHz": 28.4, "highest_NQR_line_MHz": 6.01}, "Pt1": {"Vzz_1e21_V_per_m2": -13.6, "asymmetry": 0.0, "Vzz_axis": "along c"}, "Pt2": {"Vzz_1e21_V_per_m2": -5.75, "asymmetry": 0.05, "Vzz_axis": "along c (towards a neighbouring Ge)"}, "Al": {"Vzz_1e21_V_per_m2": -2.05, "asymmetry": 0.0, "isotope": "27Al", "quadrupole_coupling_size_MHz": 7.28, "highest_NQR_line_MHz": 2.18}, "Ge1": {"Vzz_1e21_V_per_m2": -7.51, "asymmetry": 0.0, "isotope": "73Ge", "quadrupole_coupling_size_MHz": 35.6, "highest_NQR_line_MHz": 5.93}, "Ge2": {"Vzz_1e21_V_per_m2": -7.87, "asymmetry": 0.0, "isotope": "73Ge", "quadrupole_coupling_size_MHz": 37.3, "highest_NQR_line_MHz": 6.22}, "Ge3": {"Vzz_1e21_V_per_m2": 0.86, "asymmetry": 0.3, "isotope": "73Ge", "quadrupole_coupling_size_MHz": 4.09, "highest_NQR_line_MHz": 0.676}}}, "ground_state": {"method": "r²SCAN", "program": "dft", "energy_above_hull_meV_per_atom": 59, "magnetic_order": "none"}, "notes_on_the_results": {"notes": ["By Löwdin's projections in the DFT code, Pt1's d orbitals hold 9.02 electrons, and dxy + dx²−y² − (dxz + dyz)/2 − dz² is +0.03, with z along the axis of Vzz; Pt2's d orbitals hold 8.93 electrons, and dxy + dx²−y² − (dxz + dyz)/2 − dz² is −0.05, with z along the axis of Vzz. These counts move charge from anions to cations, so they compare only between sites with like neighbours, and to about 0.03 electron. A positive imbalance makes Vzz more positive, but uneven p orbitals, which aren't counted, often outweigh it.", "The gradient at Pt1 and Pt2 is what is left of large parts that cancel.", "At La, Al, Ge1, Ge2 and Ge3, a coarser mesh of k-points may change the gradient by up to a quarter, or by 0.04 × 10²¹ V/m² where it is small.", "We haven't compared a gradient at Pt1 and Pt2 with measurement, so the known error doesn't cover it."]}, "run_times": {"this_property": ["r²SCAN single point with electric field gradients (10 atoms, 1,960 k-points): 1.9 min on 4 vCPUs (Intel Xeon).", "r²SCAN single point with electric field gradients on a coarser k-mesh as a check (10 atoms, 968 k-points): 81 s on 4 vCPUs (Intel Xeon).", "r²SCAN single point (10 atoms, 432 k-points): 27 s on 4 vCPUs (AMD EPYC).", "Together these used 15 vCPU-minutes."]}}